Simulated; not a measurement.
{"subject": "GaN with Se on 1.39% of the N sites (6.1×10²⁰ cm⁻³)", "series": ["Dopants on 1.39% of the N sites of GaN (6.1×10²⁰ cm⁻³)", "Se on N in GaN"], "host": {"name": "GaN", "space_group": "P6_3mc", "conventional_vectors_ang": {"a": [1.592, 2.757, 0.0], "b": [1.592, -2.757, 0.0], "c": [0.0, 0.0, -5.184]}, "about": "Its lattice was relaxed beforehand in our DFT code, with r²SCAN.", "conduction_edge_at": "Γ", "valence_edge_at": "Γ"}, "cell": {"about": "One neutral dopant in a periodic cell with the undoped lattice, so the dopants form an ordered array, all of them substitutional, with no pairs, clusters or compensating defects. It doesn't show whether so much can be dissolved, or how much of it would be active in a real sample. In particular, one neutral dopant can't form a negative DX centre by taking another's electron.", "formula": "Ga72N71Se", "nearest_dopants_apart_ang": 11.0, "vectors_ang": [[0.0, 11.029, 0.0], [-9.552, 5.515, 0.0], [0.0, 0.0, 15.553]]}, "structure": {"method": "r²SCAN in VASP 6.6.1 (our patched build), on a k-mesh of 3×3×3, through Γ, with our own optimiser. PBEsol first relaxed 6 starts with no symmetry in a cell of 72 atoms: the dopant on its site, with its neighbours moved out or in, with a bond broken in either of two ways, and shaken. r²SCAN then relaxed the lowest few there, each with the symmetry that it nearly had, and the best once more with no symmetry and a bond stretched. The lowest, and up to three others that might be lower at this concentration, were then relaxed in this cell. A form with less symmetry is taken only if it's lower by about 0.03 eV. In r²SCAN, a dopant whose valence differs from the replaced atom's began with a moment, and unless one is given lost it, or was lower without it. A hybrid's own relaxation, which wasn't run, might trap a carrier that this leaves free.", "site": "N site, beside 4 Ga", "point_group": "3m", "keeps_the_site's_symmetry": true, "dopant's_move_ang": 0.04, "bonds_ang": ["Ga 2.317", "Ga 2.317", "Ga 2.317", "Ga 2.337"], "the_replaced_atom's_bonds_ang": ["Ga 1.946", "Ga 1.946", "Ga 1.946", "Ga 1.954"], "atoms_near_the_dopant_ang": ["Se 0.000 0.000 0.000", "Ga 0.000 2.174 0.803", "Ga -1.883 -1.087 0.803", "Ga 1.883 -1.087 0.803", "Ga 0.000 0.000 -2.337", "N 0.000 1.888 -2.633", "N -1.635 -0.944 -2.633", "N 1.635 -0.944 -2.633", "N -1.622 2.821 0.033", "N 3.254 -0.006 0.033", "N 1.622 2.821 0.033", "N -1.632 -2.815 0.033", "N -3.254 -0.006 0.033", "N 1.632 -2.815 0.033", "Ga 0.000 0.000 3.260", "N 0.000 1.879 2.694", "N -1.627 -0.939 2.694", "N 1.627 -0.939 2.694", "Ga 3.175 1.833 0.688", "Ga 0.000 -3.667 0.688", "Ga -3.175 1.833 0.688", "Ga -1.591 2.769 -1.931", "Ga 3.193 -0.007 -1.931", "Ga 1.591 2.769 -1.931", "Ga -1.603 -2.762 -1.931", "Ga -3.193 -0.007 -1.931", "Ga 1.603 -2.762 -1.931"]}, "lattice_strain": {"method": "r²SCAN in VASP 6.6.1 (our patched build): the doped cell's stress, less the undoped cell's and corrected for the plane waves' cutoff and the forces left on its atoms, over the host's stiffness. This is the strain that would free the cell, to first order, averaged over the dopant's orientations. It includes the free carriers' own effect. The bands below are at the undoped lattice, and the gap's further change is the undoped host's under this strain, in r²SCAN.", "known_error": "Against measured lattices, for 17 dopants in Si, Ge, diamond, GaAs, GaSb and two oxides, the median error in the strain over the dopants' density was 0.25 Å³, or 9%, with every sign right, which passed our check. In those oxides, Nb's in SrTiO₃ was 1% too large, and Sn's in In₂O₃ 37% too small. It has no layered host.", "mean_linear_strain_percent": 0.433, "by_axis_percent": {"across c": 0.393, "along c": 0.513}, "linear_strain_over_the_dopants'_density_ang3": 7.1, "gap's_further_change_eV": -0.094}, "bands": {"method": "Each method is a self-consistent run in VASP 6.6.1 (our patched build) on the structure above, with a Gaussian smearing of 0.08 eV and no spin–orbit coupling. Our own script unfolds its orbitals by projecting them on the host's Bloch states. A doped cell's band edge is where most of the weight of the host's edge state has gone, so the dopant's own states may lie in the gap beyond it. Where the dopant splits degenerate states, an edge or valley is the mean of those that fold onto one k-point of the cell. Changes are from the same cell with no dopant, and an edge's own shift is against the mean potential at the cores of the host's atoms beyond the dopant's neighbours. A share on an atom is that of the weight within all the atoms' spheres. Carriers count as free where over half of their orbital (or 35%, if that gives a whole number of them) lies on the host's few states nearest the edge, or nearly all on its nearest dozen, and the edge itself holds some. Two filled orbitals that share one such state evenly count as one. The plane waves reach 430 eV, with the PAW files Ga_d_GW, N_GW and Se_GW. The undoped host's Fermi surface for that many carriers comes from fine k-meshes of its primitive cell, in the same method, at 0 K, and gives the rigid bands' values. The unfolded band's shift and slope at one pair of k-points then give the values with the dopant, and those with the same carriers in a uniform background in its place. Those points lie away from the array's Bragg planes, on HSE06's surface for the nearest of 0.5, 1, 2 or 3 carriers in the cell. An ordered array also slows an orbital just by mixing in the host's states that it folds nearby, as a random alloy wouldn't. So the slope is divided by that which the same mixture of up to 14 of the nearest would have in the rigid bands. The Fermi level and the edges keep the array's repulsion between those states, except among nearly level ones, whose mean is taken. The optical mass is ne²/ε₀ωp², with ωp unscreened, so a measured plasma edge lies lower by about √ε∞. It has no enhancement by phonons. None of these functionals has the carriers' dynamical screening, which narrows a real doped crystal's gap, and only the hybrid has part of their exchange. The absorption edge is the lowest vertical transition that the carriers don't block, whether or not it's allowed, with no excitons or band tails. The band that holds no carriers is taken to shift as its edge does. The array folds host states near the conduction edge onto each other, and the dopant's self-consistent potential mixes them. The scattering potential is the root-mean-square matrix element between those that first become nearly level, about 0.65 eV from the edge and 0.40 Å⁻¹ apart, times the cell's volume. Where a second band is nearly level at the same wavevector, the mean includes the element with it too, which may be zero by symmetry. In the Born approximation the rate of scattering between them goes as its square. It isn't a mobility, and says nothing of scattering between other states. It's left out where the dopant mixes them strongly with further levels.", "known_error": "The masses missed our check against measured plasma energies: for 10 pairs of host and dopant, HSE06's median error was 32%, and the meta-GGAs' 19 to 34%. In HSE06, Mo in In₂O₃ got no mass, and counts as a miss. P in Ge was within 1%, Sn in In₂O₃ about 10% too light, C in GaAs 45% too heavy, and Nb in SrTiO₃ 65% too light. Two labs' masses for Al in ZnO themselves differ by a factor of 1.8. The rise of the absorption edge, or of the Fermi level over the valence edge, missed our check: for 10 donors in oxides and GaN, HSE06's was always above the measured one, by a median of 0.24 eV, or 82%, and the meta-GGAs' by 0.23 to 0.29 eV. It had the right order in 39 of the 41 pairs of one lab's samples that differ by over 0.05 eV. The gap's narrowing by carriers missed our check: for Si in β-Ga₂O₃ and Zn in GaAs, HSE06 gave only about 12% of that inferred from measurements, and the meta-GGAs about 5%. In our tests on F in ZnO and Al in Si, a cutoff of 620 eV with finer grids moved the meta-GGAs' change of gap, Fermi level and mass by at most 1%. For Al in 54 atoms of Si, a finer k-mesh moved HSE06's by 3%, 1% and under 1%. The array's shape matters. For 147 dopants in two shapes of cell, scaled to one concentration, r²SCAN's change of gap differed by a median of 0.012 eV (28% of it), and for one in ten by over 0.04 eV, or more than its own size. Between two shapes of cell, for 120 donors and acceptors in r²SCAN, the dopant's effect on the Fermi level differed by a median of 0.006 eV (2% of its depth), and for one in ten by over 0.04 eV (9%). Its effect on the mass differed by under 4% of the mass for nine in ten.", "r²SCAN, a meta-GGA": {"k_mesh": "3×3×3, through Γ", "spin": "It was run without spin.", "outcome": "Each dopant gives 1 free electron to the host's conduction band, or 6.1×10²⁰ cm⁻³.", "undoped_gap_eV": 2.326, "gap_change_eV": -0.005, "conduction_edge": {"shift_eV": -0.014, "weight_kept_percent": 98, "on_the_dopant_percent": 0.4}, "valence_edge": {"shift_eV": -0.01, "weight_kept_percent": 98, "on_the_dopant_percent": 1.0}, "free_electrons": {"with_the_dopant": {"fermi_level_above_the_conduction_edge_eV": 0.961, "fermi_level_above_the_valence_edge_eV": 3.282, "absorption_edge's_rise_eV": 1.074, "optical_mass_in_electron_masses": 0.372, "unscreened_plasma_energy_eV": 1.5}, "undoped_in_a_uniform_background": {"gap_change_eV": -0.012, "fermi_level_above_the_conduction_edge_eV": 0.97, "absorption_edge's_rise_eV": 1.076, "optical_mass_in_electron_masses": 0.369, "unscreened_plasma_energy_eV": 1.51}, "undoped_with_rigid_bands": {"fermi_level_above_the_conduction_edge_eV": 0.968, "absorption_edge's_rise_eV": 1.086, "optical_mass_in_electron_masses": 0.37, "optical_mass_by_axis": {"across c": 0.385, "along c": 0.343}, "unscreened_plasma_energy_eV": 1.51, "states_at_the_fermi_level_per_eV_cm3": 1.3e+21}, "rigid_bands'_change_with_spin_orbit_coupling": {"fermi_level's_depth_eV": 0.0, "optical_mass_percent": 0}}, "band_at_the_fermi_surface": {"slope_over_the_undoped_band's": 0.99, "with_only_the_seven_nearest_put_down_to_the_array": 0.99, "with_the_array's_own_slowing": 0.99, "weight_kept_percent": 97, "on_the_dopant_percent": 0.5, "on_the_replaced_atom_when_undoped_percent": 0.9}, "scattering_potential_for_electrons_eV_ang3": 78.0}, "TASK, a meta-GGA made for band gaps": {"k_mesh": "3×3×3, through Γ", "spin": "It was run without spin.", "outcome": "Each dopant gives 1 free electron to the host's conduction band, or 6.1×10²⁰ cm⁻³.", "undoped_gap_eV": 2.982, "gap_change_eV": -0.02, "conduction_edge": {"shift_eV": -0.03, "weight_kept_percent": 98, "on_the_dopant_percent": 0.4}, "valence_edge": {"shift_eV": -0.01, "weight_kept_percent": 99, "on_the_dopant_percent": 0.9}, "free_electrons": {"with_the_dopant": {"fermi_level_above_the_conduction_edge_eV": 0.937, "fermi_level_above_the_valence_edge_eV": 3.899, "absorption_edge's_rise_eV": 1.037, "optical_mass_in_electron_masses": 0.364, "unscreened_plasma_energy_eV": 1.52}, "undoped_in_a_uniform_background": {"gap_change_eV": -0.024, "fermi_level_above_the_conduction_edge_eV": 0.947, "absorption_edge's_rise_eV": 1.043, "optical_mass_in_electron_masses": 0.361, "unscreened_plasma_energy_eV": 1.53}, "undoped_with_rigid_bands": {"fermi_level_above_the_conduction_edge_eV": 0.943, "absorption_edge's_rise_eV": 1.064, "optical_mass_in_electron_masses": 0.362, "optical_mass_by_axis": {"across c": 0.379, "along c": 0.333}, "unscreened_plasma_energy_eV": 1.52, "states_at_the_fermi_level_per_eV_cm3": 1.3e+21}}, "band_at_the_fermi_surface": {"slope_over_the_undoped_band's": 0.99, "with_only_the_seven_nearest_put_down_to_the_array": 0.99, "with_the_array's_own_slowing": 0.99, "weight_kept_percent": 97, "on_the_dopant_percent": 0.4, "on_the_replaced_atom_when_undoped_percent": 0.9}, "scattering_potential_for_electrons_eV_ang3": 94.0}, "LAK, a meta-GGA made for gaps and bonding": {"k_mesh": "3×3×3, through Γ", "spin": "It was run without spin.", "outcome": "Each dopant gives 1 free electron to the host's conduction band, or 6.1×10²⁰ cm⁻³.", "undoped_gap_eV": 2.699, "gap_change_eV": -0.004, "conduction_edge": {"shift_eV": -0.014, "weight_kept_percent": 98, "on_the_dopant_percent": 0.4}, "valence_edge": {"shift_eV": -0.01, "weight_kept_percent": 99, "on_the_dopant_percent": 0.8}, "free_electrons": {"with_the_dopant": {"fermi_level_above_the_conduction_edge_eV": 0.921, "fermi_level_above_the_valence_edge_eV": 3.616, "absorption_edge's_rise_eV": 1.034, "optical_mass_in_electron_masses": 0.375, "unscreened_plasma_energy_eV": 1.5}, "undoped_in_a_uniform_background": {"gap_change_eV": -0.01, "fermi_level_above_the_conduction_edge_eV": 0.931, "absorption_edge's_rise_eV": 1.037, "optical_mass_in_electron_masses": 0.372, "unscreened_plasma_energy_eV": 1.5}, "undoped_with_rigid_bands": {"fermi_level_above_the_conduction_edge_eV": 0.929, "absorption_edge's_rise_eV": 1.046, "optical_mass_in_electron_masses": 0.373, "optical_mass_by_axis": {"across c": 0.387, "along c": 0.346}, "unscreened_plasma_energy_eV": 1.5, "states_at_the_fermi_level_per_eV_cm3": 1.3e+21}}, "band_at_the_fermi_surface": {"slope_over_the_undoped_band's": 0.99, "with_only_the_seven_nearest_put_down_to_the_array": 0.99, "with_the_array's_own_slowing": 0.99, "weight_kept_percent": 97, "on_the_dopant_percent": 0.4, "on_the_replaced_atom_when_undoped_percent": 0.9}, "scattering_potential_for_electrons_eV_ang3": 85.0}, "no_result": {"HSE06": "It wasn't run in this cell."}, "agreement": "The methods agree on the number of free carriers. At the undoped lattice the gap changes by no more than 0.01 eV in r²SCAN and LAK, and narrows in TASK. Against the rigid bands', the optical mass changes by no more than 8% in r²SCAN, TASK and LAK."}, "run_times": ["PBEsol relaxation of a doped cell in VASP, 6 runs (72 atoms): 153 to 359 s each on 8 vCPUs (AMD EPYC, Intel Xeon).", "r²SCAN relaxation of a doped cell in VASP, 4 runs (72 to 144 atoms): 1,170 to 7,988 s each on 32 vCPUs (AMD EPYC).", "r²SCAN bands of the doped cell in VASP (144 atoms): 2,156 s on 32 vCPUs (Intel Xeon).", "r²SCAN bands of the undoped cell in VASP (144 atoms): 2,691 s on 32 vCPUs (AMD EPYC).", "r²SCAN bands of the undoped cell with carriers in a uniform background in VASP (144 atoms): 1,596 s on 32 vCPUs (Intel Xeon).", "TASK bands of the doped cell in VASP (144 atoms): 2,010 s on 32 vCPUs (AMD EPYC).", "TASK bands of the undoped cell in VASP (144 atoms): 1,520 s on 32 vCPUs (AMD EPYC).", "TASK bands of the undoped cell with carriers in a uniform background in VASP (144 atoms): 2,901 s on 32 vCPUs (AMD EPYC).", "LAK bands of the doped cell in VASP (144 atoms): 2,252 s on 32 vCPUs (Intel Xeon).", "LAK bands of the undoped cell in VASP (144 atoms): 2,446 s on 32 vCPUs (AMD EPYC).", "LAK bands of the undoped cell with carriers in a uniform background in VASP (144 atoms): 2,243 s on 32 vCPUs (AMD EPYC).", "r²SCAN stress of the doped cell in VASP (144 atoms): 2,299 s on 32 vCPUs (Intel Xeon).", "r²SCAN stress of the undoped cell in VASP (144 atoms): 1,853 s on 32 vCPUs (AMD EPYC)."]}